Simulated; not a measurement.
{"material": "amorphous Nb₅₈Zr₁₈Te₂₄ oxide", "family": "optical oxide films and glasses", "design": {"base": "Nb", "second": "Te", "second_percent": 24, "third": "Zr", "third_percent": 18, "fourth": null, "fourth_percent": 0}, "nominal_atomic_percent": {"Nb": 17.63, "O": 69.6, "Te": 7.29, "Zr": 5.47}, "method": "The learned potential PET-MAD-S 1.6 cooled 6 melts of about 102 atoms (starting temperature 3300 to 3600 K) at 73 to 80 K/ps, with its pressure corrected to DFT's, to 45% of their starting temperature, and then to 300 K in a few ps. r²SCAN+rVV10 then relaxed each glass's atoms and volume at 0 K. Springs kept the hot anions from pairing. So fast a quench leaves more disorder than a real glass has, and the composition may really crystallise or unmix. VASP then calculated the cells in r²SCAN+rVV10 at one k-point, without spin. A cell counts as relaxed if no force is over 0.15 eV/Å. A learned potential proposes how the ions follow a strain or a field, and directions in which it slides are pinned. That can leave one cell's modulus a fifth too high. The moduli are Voigt's averages, an upper bound. Neighbours are counted within 1.32 times the cation's usual distance to its three nearest anions, and their means are over the cations. The mean bond length averages each kind of bond's median. The formation energy is from the elements' crystals and molecules, whose runs had their own cutoff and k-meshes, with no correction. The electrons' responses are plain r²SCAN's. The spectrum is of independent electrons on a finer mesh, with the empty bands raised by HSE06's shift. Tauc's line is fitted where α is 30,000 to 200,000 per cm, and no gap is given where it ends well below the cells' lowest transitions. The index is at 633 nm, from ε∞ in a finite field, with that spectrum's dispersion.", "check_against_measurements": {"summary": "Against measurements on dense films and bulk glasses of oxides and oxynitrides, this method's mean error, and its root-mean-square error in a change, were: density 1% low and 5% (45 cases); Young's modulus 18% low and 21% (29 cases); index 1% high and 3% (34 cases); dielectric constant κ 3% low and 37% (76 cases); Tauc gap 13% low and 23% (31 cases, and 1 with no value). Over amorphous materials of all sorts, they were 1% high and 2% for 50 bond lengths, and 1% high and 13% for 53 coordination numbers. No formation energy or thermal conductivity was compared.", "properties": {"density": {"bar": "met", "least_change_taken_as_resolved": "12%"}, "Young's modulus": {"bar": "missed, with an error in a change of 21% (23% among films), against a bar of 11% and 64% for predicting no change", "least_change_taken_as_resolved": "26%"}, "refractive index": {"bar": "missed, with an error in a change of 4.1% among films, against a bar of 3.5% and 19% for predicting no change", "least_change_taken_as_resolved": "7%"}, "dielectric constant κ": {"bar": "missed, with an error in a change of 37% (45% among films), against a bar of 15% and 90% for predicting no change", "least_change_taken_as_resolved": "57%"}, "Tauc gap": {"bar": "missed, with an error in a change of 23%, against a bar of 9% and 39% for predicting no change", "least_change_taken_as_resolved": "26%"}, "mean bond length": {"bar": "missed, with an error in a change of 2.7% among films, against a bar of 2% and 22% for predicting no change", "least_change_taken_as_resolved": "4%"}, "mean coordination number": {"bar": "missed, with an error in a change of 13% (15% among films), against a bar of 10% and 69% for predicting no change", "least_change_taken_as_resolved": "17%"}}}, "density_g_per_cm3": {"mean": 4.861, "standard_error": 0.061, "cells": 6}, "youngs_modulus_gpa": {"mean": 72.907, "standard_error": 4.086, "cells": 6}, "refractive_index": {"mean": 2.201, "standard_error": 0.028, "cells": 4}, "static_dielectric_constant": {"mean": 26.522, "standard_error": 1.974, "cells": 4}, "tauc_gap_ev": {"mean": 3.776, "standard_error": 0.096, "cells": 4}, "mean_coordination": {"mean": 5.376, "standard_error": 0.089, "cells": 6}, "mean_bond_length_angstrom": {"mean": 1.997, "standard_error": 0.007, "cells": 6}, "formation_energy_ev_per_atom": {"mean": -2.593, "standard_error": 0.015, "cells": 6}, "reuss_lower_bound_on_youngs_modulus_gpa": 60.29, "neighbours": {"Nb": {"O": {"number": 5.685, "median_distance_angstrom": 1.968}}, "O": {"Nb": {"number": 1.441, "median_distance_angstrom": 1.968}, "Te": {"number": 0.408, "median_distance_angstrom": 1.933}, "Zr": {"number": 0.498, "median_distance_angstrom": 2.133}}, "Te": {"O": {"number": 3.867, "median_distance_angstrom": 1.933}}, "Zr": {"O": {"number": 6.424, "median_distance_angstrom": 2.133}}}, "spectrum": {"note": "Near and below the gap it includes the defect states that so fast a quench leaves.", "photon_energy_ev": [2.8, 3.3, 3.8, 4.3, 4.8, 5.3, 5.8, 6.3, 6.8], "epsilon_2": [0.0, 0.0, 0.106, 0.568, 1.764, 3.684, 5.318, 6.056, 5.868]}, "notes_on_the_results": {"remarks": ["HSE06's highest filled and lowest empty levels at Γ, which may be a defect's, lie 3.71, 3.50, 3.98, 3.91 eV apart in the cells. It puts the six levels on each side of the gap 0.97 eV further apart, on average, than r²SCAN does.", "Tauc's line is fitted to the cells' mean r²SCAN spectrum of independent electrons, raised by that much, where α is 30,000 to 200,000 cm⁻¹. α first reaches 10,000 cm⁻¹ at 3.90 eV and 100,000 cm⁻¹ at 4.65 eV.", "The cells' own indices are 2.192, 2.279, 2.165, 2.164, and those cells' mean density is 4.881 g/cm³."]}, "run_times": ["melt and quench on the learned potential PET-MAD-S 1.6 (with VASP's single points, to correct its pressure), 6 runs (102 atoms): 3,679 to 7,915 s each on 4 vCPUs (AMD EPYC, Intel Xeon).", "r²SCAN+rVV10 relaxation in VASP, 6 runs (102 atoms): 294 to 1,904 s each on 16 vCPUs (AMD EPYC, Intel Xeon).", "r²SCAN response to a field in VASP, 4 runs (102 atoms): 1,929 to 4,924 s each on 16 vCPUs (AMD EPYC, Intel Xeon).", "r²SCAN response to a field in VASP (again, by damped steps, as the Born charges had missed their sum rule), 3 runs (102 atoms): 3,509 to 5,080 s each on 16 vCPUs (AMD EPYC, Intel Xeon).", "r²SCAN+rVV10 force constants in VASP, 4 runs (102 atoms): 624 to 707 s each on 16 vCPUs (AMD EPYC).", "r²SCAN+rVV10 elastic constants in VASP, 6 runs (102 atoms): 880 to 1,718 s each on 16 vCPUs (AMD EPYC, Intel Xeon).", "HSE06 levels in VASP, 4 runs (102 atoms): 225 to 382 s each on 16 vCPUs (AMD EPYC, Intel Xeon).", "r²SCAN optical spectrum in VASP, 4 runs (102 atoms): 577 to 1,021 s each on 16 vCPUs (AMD EPYC, Intel Xeon)."]}